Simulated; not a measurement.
{"formula": "(C2H10N2)(C4H2O4)", "space_group": "P-1", "property": "effective masses", "method": {"name": "r²SCAN+rVV10 without spin–orbit coupling or phonons, as the bare bands' conductivity masses, averaged over each edge's carriers at 300 K", "program": "The DFT code and BoltzTraP2 26.3.1"}, "notes": ["A carrier's mass is the harmonic mean over directions.", "The distance to the next band is the least at one k-point, among the states within 0.1 eV of the edge.", "A density-of-states mass gives the effective density of states at 300 K, and can lie under the conductivity mass where a band isn't parabolic.", "Coordinates of k are in the reciprocal axes of the conventional cell.", "The remaining notes are on the crystal's structure and ground state.", "In a crystal of molecules, the gap in r²SCAN+rVV10 was typically 35 to 45% narrower than by G₀W₀ in our tests."], "structure": {"cell": {"a": 5.011, "b": 5.602, "c": 7.076, "alpha": 89.95, "beta": 103.52, "gamma": 100.99}, "sites": [["C", "2i", 0.1031, 0.4191, 0.0406], ["C", "2i", 0.1137, 0.0475, 0.5688], ["C", "2i", 0.3265, 0.9048, 0.6649], ["H", "2i", -0.0015, 0.2289, 0.0358], ["H", "2i", 0.1024, 0.4593, 0.3308], ["H", "2i", 0.1549, 0.2396, 0.6119], ["H", "2i", 0.262, 0.4324, 0.9566], ["H", "2i", 0.3262, 0.6868, 0.2542], ["H", "2i", 0.4133, 0.411, 0.2933], ["O", "2i", 0.2661, 0.6741, 0.6404], ["O", "2i", 0.4427, 0.9804, 0.2366], ["N", "2i", 0.2436, 0.498, 0.2444]], "relaxed_in": "r²SCAN+rVV10", "starting_structure": "a measured one from the Crystallography Open Database"}, "values": {"electron_mass_mₑ": 4.0, "electron_masses_by_direction_mₑ": {"at 11° from [1−10]": 2.6, "at 11° from [11−1]": 4.8, "at 13° from [111]": 6.1}, "electron_density_of_states_mass_mₑ": 3.5, "effective_density_of_conduction_states_at_300_K_per_cm3": 1.6e+20, "conduction_bottom_at": "zone-boundary point k = (0.5, −0.5, 0)", "distance_to_the_next_conduction_band_eV": 2.98, "hole_mass_mₑ": 9.4, "hole_masses_by_direction_mₑ": {"at 4° from the normal to the bc plane": 6.1, "at 2° from b": 9.3, "at 4° from c": 22}, "hole_density_of_states_mass_mₑ": 14, "effective_density_of_valence_states_at_300_K_per_cm3": 1.3e+21, "valence_top_at": "near k = (0.29, 0, −0.25)", "distance_to_the_next_valence_band_eV": 0.02}, "ground_state": {"method": "r²SCAN+rVV10", "program": "dft", "energy_above_hull_meV_per_atom": 125, "magnetic_order": "none"}, "notes_on_the_results": {"on_the_method": {"known_error": "We have no test on crystals of molecules or on bands as narrow as its electrons' and holes', whose masses depend strongly on the functional, and whose real carriers often hop as small polarons."}}, "run_times": {"this_property": ["r²SCAN+rVV10 single point with band energies, 5 runs (24 atoms, 60 k-points): from 5 s (bands at 1 k-point) to 10 s (bands at 320 k-points) on 16 vCPUs (AMD EPYC), summing to 38 s.", "BoltzTraP2, band interpolation and Boltzmann transport (24 atoms, 5 bands, 406 irreducible k-points): 5 s on 4 vCPUs (AMD EPYC).", "Together these used 10 vCPU-minutes."]}}